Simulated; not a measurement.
{"formula": "BaNdGaO4", "space_group": "P2_12_12_1", "property": "large polarons", "method": {"name": "r²SCAN, by Fröhlich's model and Feynman's solution of it, from the band masses, the Born charges and the vibrations at Γ", "program": "our DFT code", "known_error": "In our tests on six simple semiconductors and halides, the electrons' coupling lay within 20% of the value that follows from measurements in five (listed by Devreese, arXiv:cond-mat/0004497) and was half of it in CuCl (whose measured phonon we took from memory), and holes, edges of d or f bands and compounds of Pb, Bi or Po weren't tested; none of those tests used our PAW files with 4f in the core."}, "notes": ["With 4f held in the core, the band edges are those of the other electrons, and the real crystal may have a 4f level between them.", "Masses are in electron masses, at the polar phonons' energy from each band edge, and α is the Fröhlich coupling. The model leaves out short-range forces, which can trap a carrier whatever its α.", "Here k is in the reciprocal vectors of the cell that is given.", "The remaining notes are on the crystal's structure and ground state.", "Nd is calculated as trivalent, with its 4f electrons held in the core, so their moment and levels are left out. Its PAW file is pslibrary's, regenerated with an added f projector that was set by agreement with VASP.", "The gap in r²SCAN is usually too narrow, but the 4f levels that are left out, above all Pr's and Tb's, can really lie inside a wide gap, and make the real one narrower still."], "values": {"electron_frohlich_coupling": 2.8, "electron_polaron_binding_meV": 159, "electron_polaron_mass_m_e": 1.6, "hole_frohlich_coupling": null, "hole_polaron_binding_meV": null, "hole_polaron_mass_m_e": null, "mean_longitudinal_polar_phonon_meV": 55}, "structure": {"cell": {"a": 5.861, "b": 7.113, "c": 9.942}, "sites": [["Ba", "4a", 0.0058, 0.0797, 0.4211], ["Nd", "4a", 0.0136, 0.2476, 0.7996], ["Ga", "4a", 0.0134, 0.5347, 0.4172], ["O", "4a", 0.0009, 0.9017, 0.9227], ["O", "4a", 0.1648, 0.7504, 0.4707], ["O", "4a", 0.2436, 0.4469, 0.3036], ["O", "4a", 0.2445, 0.9859, 0.183]], "relaxed_in": "r²SCAN", "starting_structure": "a measured one from the Crystallography Open Database"}, "ground_state": {"method": "r²SCAN", "program": "our DFT code", "energy_above_hull_meV_per_atom": 0, "magnetic_order_without_4f_moments": "none"}, "notes_on_the_results": {"notes": ["ε∞ is 4.06 and ε₀ is 18.4, and 1/ε∞ − 1/ε₀, as a mean over directions, is 0.192. The longitudinal polar modes that screen most lie between 29 and 85 meV.", "Electrons, at Γ: the conductivity mass is 0.91, and α uses ⟨√m⟩² = 0.81, over 2 bands. Summed over the polar modes, α is 2.80, and with a mean phonon of 55 meV the length √(ħ/2mω) is 9.3 Å. The polaron is bound by 159 meV, and its mass is 1.6. The bands' mixing, which is left out, would make the polaron heavier.", "Holes, at a point near k = (0.16, 0, 0): the conductivity mass is 3.7, and α uses ⟨√m⟩² = 3.8. Summed over the polar modes, α is 6.08, and with a mean phonon of 54 meV the length √(ħ/2mω) is 4.3 Å. The polaron is bound by 372 meV, and its mass is 33. With the band's anisotropy, the coupling adds to the polaron's mass, to first order, as α = 6.93 would in a round band. By direction and band, the masses run from about 2.7 to 11 or more, so one mass stands for them only roughly. The polaron's binding and mass are unsure, since so strongly coupled a carrier may well trap itself and hop, which a large polaron's model doesn't describe. Many carriers would lie further from the edge than the band was followed, so the conductivity mass and the polaron's mass are rough. None of these numbers for the holes counts as a value, since in r²SCAN another valley at the zone-boundary point k = (0.5, 0, 0.5), or a flat stretch of the band, lies within 0.05 eV of their edge, and the model leaves that out.", "Each band within 0.12 eV of an edge is calculated out to 0.4 Å⁻¹ from it, and interpolated smoothly between the calculated directions. The conductivity mass is from the carriers' mean squared speed in those bands, by Boltzmann's weights. Their kT is set to two fifths of the phonons' energy, so that a parabolic band's current would be carried at that energy.", "For the coupling and the range of masses, a band is taken as a parabola in each direction, which understates α and the polaron's mass where it flattens further out. Where it doesn't reach the phonons' energy, the parabola is fitted where it comes nearest to that, and is rough. In the coupling, a split-off band counts by its Boltzmann factor at 300 K, or is left out if it's over 0.04 eV away and flat in some direction. A polaron's mass is the conductivity mass times the factor that Feynman's whole solution gives for the ellipsoid that best fits its band."]}, "run_times": {"this_property": ["Our DFT code, r²SCAN DFPT Γ-point phonons, permittivity and Born charges with their ground state (28 atoms, 24 k-points, 96-point k-mesh for the field's response in a reduced basis): 17 min on 16 vCPUs (AMD EPYC).", "Our DFT code, r²SCAN single point with band energies, 4 runs (28 atoms, 24 k-points): from 9 s (bands at 14 k-points) to 62 s (bands at 98 k-points) on 16 vCPUs, summing to 2.0 min.", "Together these used 5.0 vCPU-hours."]}}